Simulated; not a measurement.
{"formula": "Nb3WSe8", "space_group": "Cm", "property": "magnetic moments under pressure", "method": {"name": "r²SCAN+rVV10, from cells of slightly less and more volume with the shape and atoms relaxed, at 0 K", "program": "dft", "known_error": "In our tests of r²SCAN on three strongly magnetic metals, the net moment's fall with pressure was within 12% of the measured one in two of them, but three times too small in YFe₂, and in 29 crystals whose d ln m/d ln V was 1 or more, another meta-GGA found no magnetic order in half, and typically differed by a factor of two in the rest."}, "notes": ["Its molecules, chains or layers are only weakly bound to one another, so the modulus, and any slope per GPa, is rough.", "The values leave out spin–orbit coupling.", "The remaining notes are on the crystal's structure and ground state.", "r²SCAN+rVV10 can give a metal moments that are too large, or that the real one lacks, and can choose the wrong order."], "caution": "The crystal's structure or ground state is in some doubt; see the notes after the results.", "structure": {"cell": {"a": 13.05, "b": 3.424, "c": 11.875, "beta": 98.8}, "sites": [["Nb", "2a", 0, 0, 0], ["Nb", "2a", 0.0009, 0, 0.4863], ["Nb", "2a", 0.5, 0, 0.7412], ["W", "2a", 0.5008, 0, 0.2374], ["Se", "2a", 0.1284, 0, 0.3406], ["Se", "2a", 0.129, 0, 0.8498], ["Se", "2a", 0.3694, 0, 0.0566], ["Se", "2a", 0.3716, 0, 0.5511], ["Se", "2a", 0.6301, 0, 0.5953], ["Se", "2a", 0.6313, 0, 0.0999], ["Se", "2a", 0.8713, 0, 0.8064], ["Se", "2a", 0.8738, 0, 0.298]], "relaxed_in": "r²SCAN+rVV10", "starting_structure": "a calculated one from the Materials Project"}, "values": {"log_moment_slope_with_log_volume": 1.83, "hydrostatic_bulk_modulus_GPa": 36.8}, "ground_state": {"method": "r²SCAN+rVV10", "program": "dft", "energy_above_hull_meV_per_atom": 9, "magnetic_order": "ferromagnetic", "kind_of_order_is_decided_in_this_method": false}, "notes_on_the_results": {"notes": ["With 2% less and more volume (steps of 0.02 in ln V), and the shape and atoms relaxed, in the same magnetic order, the pressure changes by +0.82 and −0.65 GPa, which is a bulk modulus of 36.8 GPa. Each 1% of volume changes a by 0.73%, b by 0.13% and c by 0.13%, and the angles too.", "The integral of the spin density's size, which is 0.17 μB per atom, changes by −4.04% when squeezed and by +3.29% when stretched, so d ln m/d ln V is 1.83. The net moment doesn't change.", "The remaining notes are on the crystal's structure and ground state.", "The magnetic order is undecided, since the lowest states are too close to rank with confidence."]}, "run_times": {"this_property": ["r²SCAN+rVV10 relaxation in a fixed cell, 7 runs (12 atoms, 405 k-points, spin-polarised): from 2.0 min (3 steps) to 6.2 min (5 steps) on 16 vCPUs (Intel Xeon), summing to 26 min."]}}